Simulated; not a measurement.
{"formula": "In", "space_group": "I4/mmm", "property": "sound speeds, the Debye temperature, and rough estimates of the thermal conductivity", "method": {"name": "Christoffel's equation for sound, starting from the crystal as relaxed in PBE", "program": "dft", "run_in": "PBE", "by_quantity": ["Debye temperature, longitudinal speed of sound, transverse speed of sound: PBE, from the elastic constants"], "in_general": "The elastic constants, from strained cells in the ground state's own method, give the speeds and the Debye temperature. Cahill's model gives the conductivity of a glass, and Slack's formula a rough one for the crystal, with no scattering calculated and the anharmonicity guessed from Poisson's ratio. In our test on 51 measured crystals, with r²SCAN's elastic constants, Slack's was typically off by a factor of 2.6, either way. The ground state's own program gives the stresses. Our own scripts fit the elastic constants to them, and apply the published formulas."}, "structure": {"cell": {"a": 3.334, "c": 4.95}, "sites": [["In", "2a", 0, 0, 0]], "relaxed_in": "PBE", "starting_structure": "a measured one from the Crystallography Open Database"}, "values": {"longitudinal_sound_speed_of_a_polycrystal_in_km/s": 2.45, "shear_sound_speed_of_a_polycrystal_in_km/s": 0.78, "Debye_mean_of_the_sound_speeds_in_km/s": 0.88, "highest_sound_speed_in_any_direction_in_km/s": 2.57, "lowest_sound_speed_in_any_direction_in_km/s": 0.53, "acoustic_impedance_of_a_polycrystal_in_MRayl": 17.0, "Debye_temperature_from_the_elastic_constants_in_K": 87, "least_lattice_thermal_conductivity_at_300_K_by_Cahill's_model_in_W/(m_K)": 0.24, "lattice_thermal_conductivity_at_300_K_by_Slack's_formula_in_W/(m_K)": null}, "notes_on_the_results": {"notes": ["Sound, from the elastic constants by the DFT code's PBE: in a polycrystal 2.45 km/s lengthwise and 0.78 in shear, from a bulk modulus of 36.0 GPa, a shear modulus of 4.3 GPa and a density of 6.93 g/cm³. Its acoustic impedance is 17.0 MRayl.", "The three waves' speeds in km/s are 2.57, 0.89 and 0.67 along a; 2.37, 0.89 and 0.89 along c. Over all directions they range from 0.53 to 2.57.", "Debye temperature: 87 K, from a mean speed of 0.88 km/s, which is over the single crystal's directions and weights the slowest waves most.", "Cahill's model gives 0.24 W/(m K) at 300 K for the conductivity that its lattice would have as a glass, which is roughly the least that it could have.", "In PBE it is a metal, whose electrons carry and scatter heat, so Slack's estimate is left out."]}, "run_times": {"this_calculation": ["PBE relaxation in a fixed cell for the elastic constants, 2 runs (1 atom, 24×24×24 k-mesh, 1 step): 4 s each on 16 vCPUs (AMD EPYC).", "PBE relaxation in a fixed cell for the elastic constants, 2 runs (1 atom, 24×24×24 k-mesh, 1 step): 6 s each on 4 vCPUs (AMD EPYC).", "Together these used 2.9 vCPU-minutes."]}}